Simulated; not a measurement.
{"formula": "NpH3F9", "space_group": "Cc", "property": "electric field gradients and quadrupole couplings", "method": {"name": "r²SCAN+rVV10", "program": "dft", "known_error": "In our tests on 74 crystals, none a known magnet or with a U, 83 quadrupole couplings lay typically 10% from the measured ones, but small ones can be far off, and in four salts with nearly degenerate d orbitals Fe's Mössbauer splittings were mostly 1.6 to 3 times too large."}, "notes": ["The gradients are for atoms at rest. Vzz is the tensor's principal value of largest size. A coupling is the size of eQVzz/h, for the isotope's tabulated quadrupole moment Q (Stone, IAEA, INDC(NDS)-0833, 2021). A site's number counts its element's sites in the structure's order.", "Spin–orbit coupling is left out, which can move the gradients at and beside Np. In our tests it moved some heavy elements' by next to nothing, and Bi's in Bi₂Se₃ by over half.", "The gradients are those of the magnetic state, whose order, uneven filling of the orbitals or slight distortion can give a site a gradient or an asymmetry that the structure's symmetry forbids. Where it makes a site's atoms differ, the largest is given. An NQR line leaves out the hyperfine field of that order, which would split it.", "Our tests had no ²H.", "The remaining notes are on the crystal's structure and ground state.", "A partly filled 5f shell has several states in r²SCAN, and a calculation can end in one that is up to 0.1 eV per atom above the lowest, with another gap and another ranking of the magnetic orders.", "The ground state's moments on neptunium are the spins alone, without the orbital moments that spin–orbit coupling brings. The real moments on neptunium, and their order, may be quite different, or they may vanish.", "r²SCAN puts the filled 5f levels of neptunium too high and the empty ones too low, so the real gap may be much wider than r²SCAN's, as it was by 1.5 to 2 eV in our tests of three dioxides.", "With spin–orbit coupling a gap in r²SCAN+rVV10 is usually too narrow, so it needn't be nearer the real one than the gap without.", "r²SCAN+rVV10 can choose the wrong magnetic order, or give one to a crystal that really has none."], "caution": "The crystal's structure or ground state is in some doubt; see the notes after the results.", "structure": {"cell": {"a": 12.745, "b": 7.633, "c": 8.943, "beta": 122.53}, "sites": [["Np", "4a", 0, 0.2478, 0], ["H", "4a", 0.2228, 0.2305, 0.6483], ["H", "4a", 0.248, 0.0348, 0.5072], ["H", "4a", 0.2529, 0.1989, 0.8967], ["F", "4a", 0.0058, 0.3384, 0.2132], ["F", "4a", 0.119, 0.057, 0.1458], ["F", "4a", 0.1394, 0.4046, 0.0515], ["F", "4a", 0.2314, 0.1603, 0.5055], ["F", "4a", 0.2165, 0.2895, 0.7398], ["F", "4a", 0.2758, 0.1458, 1.0106], ["F", "4a", 0.3615, 0.4126, 0.4452], ["F", "4a", 0.3819, 0.0596, 0.3569], ["F", "4a", 0.4962, 0.344, 0.2886]], "relaxed_in": "r²SCAN+rVV10", "starting_structure": "a calculated one from the Alexandria database"}, "values": {"sites": {"Np": {"Vzz_1e21_V_per_m2": null}, "H1": {"Vzz_1e21_V_per_m2": 2.74, "asymmetry": 0.05, "Vzz_axis": "towards a neighbouring F", "isotope": "2H", "quadrupole_coupling_size_MHz": 0.19, "highest_NQR_line_MHz": 0.145}, "H2": {"Vzz_1e21_V_per_m2": 2.59, "asymmetry": 0.04, "Vzz_axis": "towards a neighbouring F", "isotope": "2H", "quadrupole_coupling_size_MHz": 0.179, "highest_NQR_line_MHz": 0.136}, "H3": {"Vzz_1e21_V_per_m2": 2.48, "asymmetry": 0.04, "Vzz_axis": "towards a neighbouring F", "isotope": "2H", "quadrupole_coupling_size_MHz": 0.171, "highest_NQR_line_MHz": 0.13}, "F1": {"Vzz_1e21_V_per_m2": 7.5, "asymmetry": 0.03}, "F2": {"Vzz_1e21_V_per_m2": 7.5, "asymmetry": 0.04}, "F3": {"Vzz_1e21_V_per_m2": 7.68, "asymmetry": 0.1}, "F4": {"Vzz_1e21_V_per_m2": 18.4, "asymmetry": 0.3}, "F5": {"Vzz_1e21_V_per_m2": 19.1, "asymmetry": 0.33}, "F6": {"Vzz_1e21_V_per_m2": 17.9, "asymmetry": 0.33}, "F7": {"Vzz_1e21_V_per_m2": 7.65, "asymmetry": 0.09}, "F8": {"Vzz_1e21_V_per_m2": 7.57, "asymmetry": 0.01}, "F9": {"Vzz_1e21_V_per_m2": 7.46, "asymmetry": 0.03}}}, "ground_state": {"method": "r²SCAN+rVV10", "program": "dft", "energy_above_hull_meV_per_atom": 28, "magnetic_order": "ferromagnetic", "kind_of_order_is_decided_in_this_method": false}, "notes_on_the_results": {"notes": ["In 10²¹ V/m², Vzz comes out as −9.19 (asymmetry 0.52) at Np. That isn't given as a value, since the f shell may be partly filled, and this calculation can't be relied on for which of its orbitals are filled.", "The remaining notes are on the crystal's structure and ground state.", "The magnetic order is undecided, since the lowest states are too close to rank with confidence."]}, "run_times": {"this_property": ["r²SCAN+rVV10 single point with electric field gradients (26 atoms, 5×5×5 k-mesh, spin-polarised): 1.8 min on 16 vCPUs (Intel Xeon)."]}}